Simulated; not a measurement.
{"formula": "Ru", "space_group": "P6_3/mmc", "property": "relaxed structure and ground state", "method": {"name": "BEEF-vdW", "program": "VASP 6.6.1", "in_general": "The crystal is relaxed with density functional theory in VASP, a plane-wave PAW code, using BEEF-vdW, a nonlocal van der Waals functional that was trained on molecules, solids and surfaces, with spin. DFT starts from a learned potential's guess (PET-MAD or PET-OMat) where that lies near the starting structure, and from the starting structure too where the guess goes far. A few collinear magnetic orders are tried wherever a moment survives, and the relaxation keeps the starting symmetry unless such an order lowers it. All this is at 0 K, for perfectly ordered crystals, without zero-point energy, spin–orbit coupling or a Hubbard U. VASP gives the energies, forces and stresses, and our own optimiser moves the atoms and the cell, with the stress corrected for the finite cutoff."}, "values": {"volume_Å3_per_atom": 13.91, "density_g_per_cm3": 12.07, "formation_energy_eV_per_atom": -0.002, "band_gap_eV": 0.0, "magnetic_order": "none"}, "structure": {"cell": {"a": 2.73, "c": 4.309}, "sites": [["Ru", "2c", "1/3", "2/3", 0.25]], "relaxed_in": "BEEF-vdW", "starting_structure": "a measured one from the Crystallography Open Database", "before_relaxation": {"space_group": "P6_3/mmc", "cell": {"a": 2.706, "c": 4.282}, "sites": [["Ru", "2c", "1/3", "2/3", 0.25]]}}, "measured": ["Measured at an unlisted temperature: a = 2.706 Å and c = 4.282 Å (Zapiski Vserossijskogo Mineralogicheskogo Obshchestva 127, 41, 1998; COD 9017842). The relaxed volume is 2.4% larger."], "notes_on_the_results": {"notes": ["Relaxed Ru: space group P6_3/mmc, 2 atoms in the primitive cell, 13.91 Å³ per atom, 12.07 g/cm³", "Neighbours: Ru has 12 Ru (6 at 2.67 and 6 at 2.73 Å) [anticuboctahedron].", "Formation energy: −0.002 eV per atom, from hcp Ru (space group P6_3/mmc).", "Magnetism: no moments. No lower state came from starting with parallel or opposed spins.", "Band gap (BEEF-vdW): none, so it is a metal. The density of states at the Fermi level, averaged over about 0.1 eV, is 0.86 per eV per atom."]}, "run_times": {"this_calculation": ["VASP, BEEF-vdW single point, 6 runs (light settings): from 15 s (2 atoms, 245 k-points, spin-polarised) to 97 s (4 atoms, 882 k-points, spin-polarised) on 16 vCPUs, summing to 4.3 min.", "The learned potential PET-OMat, finite-difference Hessian to precondition DFT's relaxation, 2 runs (2 atoms): 9 to 10 s each on 4 vCPUs (AMD EPYC).", "VASP, BEEF-vdW relaxation, 2 runs (2 atoms, 3 steps): 51 s (2,025 k-points) and 96 s (4,693 k-points) on 16 vCPUs.", "VASP, BEEF-vdW single point with band energies (2 atoms, 1,764 k-points, bands at 300 k-points): 39 s on 16 vCPUs (AMD EPYC).", "Together these used 2.0 vCPU-hours."]}}